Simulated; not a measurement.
{"property": "formation energy and charge levels of a defect in a 2D semiconductor or insulator", "host": "monolayer GaTe (GaSe type)", "formula": "GaTe", "defect": "Bi on a site of Ga", "symbol": "Bi_Ga", "series": ["Atoms on a site of Ga, in monolayer GaTe, with what is put in changing", "Monolayers with Bi on the site of a cation, with the host changing"], "method": "Plane-wave PAW DFT in our DFT code, on a free-standing monolayer that repeats only in its plane, with no symmetry and no vibrations. r²SCAN+rVV10 made 73 rough relaxations in a cell of 36 sites at one k-point, from different sites, remade bonds, random moves and net spins, and from the lowest neutral shapes among 120 relaxations in a learned potential. The search had no starts from the learned potential PET-MAD. In 3,051 other cases its starts gave a neutral form over 0.1 eV (4% of a typical gap) below the other first starts' in 1.0%, and such a form of another defect in 2.4%. That test covered only neutral states. r²SCAN+rVV10 relaxed the lowest few at each charge in the main cell of 144 sites at Γ, and HSE06, which has no dispersion here, relaxed the lowest few of those, and each charge's shape at the next. r²SCAN+rVV10 also tried HSE06's lowest. rev-vdW-DF2 relaxed only r²SCAN+rVV10's lowest, or failing that HSE06's. Each of these three functionals has its own lattice, which is held. Forces were brought under 0.025 eV/Å. The charges from −2 to +2 were tried. The screened hybrid is a single point on HSE06's structure. It is r²SCAN with a share of exact exchange that follows the sheet's calculated screening, from 11% at short range to 100% at long range. Spin–orbit coupling is only in the values that name it, which are single points with any moment along the normal. Each listed charge's lowest state in the main cell was tested by our DFT code's search for lower electronic states. A charged cell is corrected to a lone defect by our own form of the dielectric-slab correction (after Komsa and others, Phys. Rev. X 4, 031044), with r²SCAN+rVV10's static polarisabilities and the far atoms' potentials.", "lab_check_and_known_error": "This kind missed its lab check for levels, sites and ionisation energies, and passed it for the type of doping. The levels were measured by tunnelling in Mo and W dichalcogenides on substrates, while these sheets are free, and are themselves uncertain by 0.1 to 0.35 eV. With spin–orbit shifts added, HSE06's one-electron levels missed 21 measured depths by 0.30 eV on average (14% of the gap, against a mark of 10%), mostly by being shallower, and ordered 87% of clearly different pairs rightly. Its charge transition levels missed 12 by 0.29 eV (15%), the screened hybrid's by 0.27 (14%), and both ordered only 55% rightly. HSE06 had the measured type of doping in 24 of 26 cases, and the site, shape or spin in 10 of 14, some of them measured on thicker crystals, and two hosts' ionisation energies missed by 3% on average. Before doubtful measurements were set aside those were 25 of 29, 10 of 15 and, for three hosts, 6%. No formation energy was checked against a measurement. In r²SCAN+rVV10, and mostly in Mo and W dichalcogenides, a cell about twice as large moved formation energies and levels by 0.02 eV on average (under 1% of the mean energy or gap), though a shallow carrier's can move by 0.2. In that functional VASP repeated 49 formation energies to 0.02 eV on average (0.7% of their mean size), and 99 levels to under 0.01 eV (0.3% of the gap). In 59 cases from across this kind, a search with three times the starts found an HSE06 state that was over 0.1 eV lower (4% of a typical gap) at 10 of 195 charges, by up to 0.85 eV, though at none in a Mo or W dichalcogenide.", "definitions": "A defect counts as named while its guests stay near their sites and no other atom leaves its own by most of a bond. Other defects of the same atoms, such as swaps, weren't searched in full. Charge transition levels are thermodynamic, between the lowest shapes and spins found at each charge, and include the weakly screened energy of charging a sheet in vacuum. Of the band gaps, only the screened hybrid's and G₀W₀'s have that energy too, so a level just beyond another method's edge (a negative depth) can be inside a free sheet's gap. The screened hybrid's depths can be a few tenths of an eV too large, as its gap is mostly wider than G₀W₀'s and lacks spin–orbit coupling. A substrate or a dielectric would narrow the gap, and make donors and acceptors shallower. A carrier spreads over the cell if its mean weight on the outer half of the atoms is over 60% of that on all. A charge that is only such a carrier isn't counted, and a method that doesn't hold a charge has no value for its levels. A defect that is positive at mid-gap acts as a donor, and one that is negative as an acceptor, while a neutral one may still be a deep trap. There two charges are given where a level lies within 0.1 eV, and a neutral defect's spread carrier counts as given up. The screening length is 2π times the in-plane polarisability. One-electron levels are Kohn–Sham eigenvalues above that method's valence band, aligned by the far atoms with no charge correction. They're among the ten bands on either side of the last filled one, less those that spread over the cell. Without spin or spin–orbit coupling each holds two electrons. HSE06's solid reservoirs have r²SCAN+rVV10's cells, which are scaled to its own minimum unless they hold layers, chains or molecules. In a limit that is rich in one of the host's elements, the monolayer sets the other's, and no further compound is considered. A method in which the monolayer is unstable against its elements has no such limits. Heights count from the bent sheet, and nearest atoms are in Å from the defect's middle, with z along the normal. Moments are Hirshfeld's. A small v is a vacancy.", "notes": ["In the screened hybrid the charge +2 isn't listed as stable, since it's the lowest only at Fermi levels where the perfect sheet itself traps carriers, or within 0.05 eV of those.", "In HSE06 the charge -1 is stable over less than 0.15 eV, which is within the method's error."], "host_values": {"lattice_constants_Å": {"HSE06": [4.091], "r²SCAN+rVV10": [4.064], "rev-vdW-DF2": [4.107]}, "bonds_in_HSE06_Å": {"Ga–Ga": [2.45], "Ga–Te": [2.67]}, "band_gap_eV": {"HSE06": 2.17, "screened hybrid": 2.83, "r²SCAN+rVV10": 1.85, "rev-vdW-DF2": 1.45, "r²SCAN+rVV10 with spin–orbit coupling": 1.71, "G₀W₀ from r²SCAN, on HSE06's structure": 2.87}, "valence_band_from_the_vacuum_eV": {"HSE06": -5.73, "screened hybrid": -6.09, "r²SCAN+rVV10": -5.54, "rev-vdW-DF2": -5.5, "r²SCAN+rVV10 with spin–orbit coupling": -5.41}, "static_screening_length_in_r²SCAN+rVV10_Å": 44.5, "carriers_trapped_by_the_perfect_sheet": {"about": "In the same cells and methods, the sheet with no defect was searched for a pair of holes or of electrons that traps itself, from joined atoms and broken bonds, and in HSE06 for a single carrier, from a few distortions. A positive depth means that they are lower trapped than in the band, and a negative one that the state is metastable. No barrier to trapping was calculated, and none of this was checked against a measurement.", "states": [{"carriers": "a hole", "structure_in_HSE06": "No bond is made or broken. The largest moment is 0.07 μB, on Te.", "transition": "(+1/0)", "above_the_valence_band_eV": {"HSE06": -0.29, "screened hybrid": 0.07}}]}, "formation_energy_eV_per_formula_unit": {"HSE06": -0.93, "r²SCAN+rVV10": -0.72, "rev-vdW-DF2": -0.58}}, "formation_energy_when_neutral_eV": {"from solid Bi (R-3m) and solid Ga (Cmce)": {"HSE06": 1.79, "r²SCAN+rVV10": 1.8, "rev-vdW-DF2": 1.45}, "on the two limits": "They are lower bounds, since a guest's own compounds with the host's elements may form first, which can raise them by several eV.", "Ga-rich, with Bi from solid Bi (R-3m)": {"HSE06": 1.79, "r²SCAN+rVV10": 1.8, "rev-vdW-DF2": 1.45}, "Te-rich, with Bi from solid Bi (R-3m)": {"HSE06": 0.85, "r²SCAN+rVV10": 1.09, "rev-vdW-DF2": 0.87}}, "charge_with_the_Fermi_level_at_mid_gap": {"HSE06": "0", "screened hybrid": "0", "r²SCAN+rVV10": "0", "rev-vdW-DF2": "0"}, "charges_stable_within_the_gap": {"HSE06": [1, 0, -1], "screened hybrid": [1, 0, -1]}, "charge_transition_levels": [{"transition": "(+2/+1)", "from_the_vacuum_eV": {"HSE06": -5.95, "screened hybrid": -6.06, "r²SCAN+rVV10": -5.99, "rev-vdW-DF2": -6.03, "r²SCAN+rVV10 with spin–orbit coupling": -5.97}, "above_the_valence_band_eV": {"HSE06": -0.22, "screened hybrid": 0.03, "r²SCAN+rVV10": -0.45, "rev-vdW-DF2": -0.54, "r²SCAN+rVV10 with spin–orbit coupling": -0.56}, "below_the_conduction_band_eV": {"HSE06": 2.39, "screened hybrid": 2.81, "r²SCAN+rVV10": 2.3, "rev-vdW-DF2": 1.99, "r²SCAN+rVV10 with spin–orbit coupling": 2.27}, "notes_on_the_results": {"caution": ["In HSE06 and the screened hybrid the perfect sheet's own level for trapped holes is deeper than this one or within 0.2 eV of it, so in this step the defect holds them little better, if at all."]}}, {"transition": "(+1/0)", "from_the_vacuum_eV": {"HSE06": -5.32, "screened hybrid": -5.33, "r²SCAN+rVV10": -5.25, "rev-vdW-DF2": -5.42, "r²SCAN+rVV10 with spin–orbit coupling": -5.23}, "above_the_valence_band_eV": {"HSE06": 0.41, "screened hybrid": 0.76, "r²SCAN+rVV10": 0.28, "rev-vdW-DF2": 0.08, "r²SCAN+rVV10 with spin–orbit coupling": 0.18}, "below_the_conduction_band_eV": {"HSE06": 1.76, "screened hybrid": 2.07, "r²SCAN+rVV10": 1.56, "rev-vdW-DF2": 1.38, "r²SCAN+rVV10 with spin–orbit coupling": 1.53}}, {"transition": "(0/-1)", "from_the_vacuum_eV": {"HSE06": -3.63, "screened hybrid": -3.68, "r²SCAN+rVV10": -3.7, "rev-vdW-DF2": -3.74, "r²SCAN+rVV10 with spin–orbit coupling": -3.8}, "above_the_valence_band_eV": {"HSE06": 2.1, "screened hybrid": 2.41, "r²SCAN+rVV10": 1.84, "rev-vdW-DF2": 1.76, "r²SCAN+rVV10 with spin–orbit coupling": 1.61}, "below_the_conduction_band_eV": {"HSE06": 0.08, "screened hybrid": 0.43, "r²SCAN+rVV10": 0.01, "rev-vdW-DF2": -0.31, "r²SCAN+rVV10 with spin–orbit coupling": 0.1}}, {"transition": "(-1/-2)", "from_the_vacuum_eV": {"HSE06": -3.17, "screened hybrid": -3.17, "r²SCAN+rVV10": -3.11, "rev-vdW-DF2": -3.32, "r²SCAN+rVV10 with spin–orbit coupling": -3.11}, "above_the_valence_band_eV": {"HSE06": 2.56, "screened hybrid": 2.92, "r²SCAN+rVV10": 2.43, "rev-vdW-DF2": 2.18, "r²SCAN+rVV10 with spin–orbit coupling": 2.3}, "below_the_conduction_band_eV": {"HSE06": -0.38, "screened hybrid": -0.08, "r²SCAN+rVV10": -0.58, "rev-vdW-DF2": -0.72, "r²SCAN+rVV10 with spin–orbit coupling": -0.59}}], "agreement_of_the_methods": "HSE06, r²SCAN+rVV10 and rev-vdW-DF2 agree on the sign of the formation energy from the elements, and span 0.35 eV, or 19% of the largest. HSE06, screened hybrid, r²SCAN+rVV10 and rev-vdW-DF2 agree on its charge at mid-gap. From the vacuum, the 4 functionals' (+2/+1) levels span 0.11 eV, or 5% of HSE06's gap. From the vacuum, the 4 functionals' (+1/0) levels span 0.17 eV, or 8% of HSE06's gap. From the vacuum, the 4 functionals' (0/-1) levels span 0.11 eV, or 5% of HSE06's gap. From the vacuum, the 4 functionals' (-1/-2) levels span 0.21 eV, or 10% of HSE06's gap.", "states": [{"charge": 2, "method": "HSE06", "net_spin_μB": 0, "structure": "One Bi lies 0.14 Å inwards from a site of Ga, with 3 Te at 2.87 Å and 1 Ga at 3.06 Å.", "Bader_charges_e": ["Bi +0.51"], "one_electron_levels_in_the_gap_eV": {"HSE06": ["1.04: empty, 57% on Te, 28% on Ga, 15% on Bi", "1.91 (×2): empty, 46% on Te, 30% on Bi, 24% on Ga", "2.04: empty, 49% on Te, 48% on Ga"], "r²SCAN+rVV10 with spin–orbit coupling": ["0.53 (×2): empty", "1.14 (×2): empty", "1.56 (×2): empty", "1.65 (×4): empty"]}, "charge_correction_eV": 2.65, "nearest_atoms": ["Bi 0.00 0.00 1.01", "Te 0.00 2.47 2.47", "Te 2.14 -1.23 2.47", "Te -2.13 -1.23 2.48", "Ga 0.01 0.01 -2.06"]}, {"charge": 1, "method": "HSE06", "net_spin_μB": 1, "structure": "One Bi lies 0.12 Å outwards from a site of Ga, with 1 Ga at 2.89 Å and 3 Te at 2.92 (×2) and 2.94 Å.", "largest_moments_μB": ["Te 0.15", "Ga 0.15", "Te 0.14", "Te 0.13", "Bi 0.09", "Te 0.06", "Te 0.06"], "Bader_charges_e": ["Bi +0.49"], "one_electron_levels_in_the_gap_eV": {"HSE06": ["0.40: up, filled, 63% on Te, 24% on Ga, 13% on Bi", "2.01 (×2): up, empty, 45% on Te, 29% on Bi, 26% on Ga", "1.00: down, empty, 61% on Te, 26% on Ga, 14% on Bi", "2.12 (×2): down, empty, 51% on Te, 32% on Ga, 16% on Bi"], "r²SCAN+rVV10 with spin–orbit coupling": ["0.23: filled", "0.61: empty", "1.27: empty", "1.35: empty"]}, "charge_correction_eV": 0.67, "nearest_atoms": ["Bi 0.00 0.00 1.34", "Ga 0.01 0.02 -1.54", "Te 0.01 2.63 2.61", "Te 2.29 -1.30 2.62", "Te -2.29 -1.31 2.64"]}, {"charge": 0, "method": "HSE06", "net_spin_μB": 0, "structure": "One Bi lies 0.46 Å outwards from a site of Ga, with 1 Ga at 2.86 Å and 3 Te at 3.00 Å.", "Bader_charges_e": ["Bi +0.55"], "one_electron_levels_in_the_gap_eV": {"HSE06": ["0.47: filled, 66% on Te, 22% on Ga, 12% on Bi"], "r²SCAN+rVV10 with spin–orbit coupling": ["0.38 (×2): filled", "1.53 (×2): empty"]}, "nearest_atoms": ["Bi 0.00 0.00 1.80", "Ga 0.00 0.00 -1.06", "Te 0.00 2.84 2.78", "Te 2.46 -1.42 2.77", "Te -2.46 -1.42 2.77"]}, {"charge": -1, "method": "HSE06", "net_spin_μB": 1, "structure": "One Bi lies 0.56 Å sideways from a site of Ga, with 1 Ga at 2.73 Å and 3 Te at 2.92, 3.25 and 3.32 Å.", "largest_moments_μB": ["Bi 0.42", "Te 0.22"], "Bader_charges_e": ["Bi +0.34"], "one_electron_levels_in_the_gap_eV": {"HSE06": ["0.62: up, filled, 65% on Te, 24% on Ga, 11% on Bi", "1.23: up, filled, 44% on Te, 35% on Bi, 21% on Ga", "0.01: down, filled, 63% on Te, 37% on Ga", "0.66: down, filled, 64% on Te, 25% on Ga, 11% on Bi", "2.12: down, empty, 43% on Te, 31% on Ga, 26% on Bi"], "r²SCAN+rVV10 with spin–orbit coupling": ["0.51 (×2): filled", "1.04: filled", "1.53: empty"]}, "charge_correction_eV": 0.65, "nearest_atoms": ["Bi 0.00 0.00 1.24", "Ga 0.38 0.57 -1.40", "Te 0.24 2.99 2.66", "Te 2.49 -0.68 2.60", "Te -2.44 -0.93 3.17", "Ga -1.93 -2.91 1.49", "Ga 2.27 -2.97 1.27", "Ga -3.91 0.43 1.48", "Ga -1.77 4.02 1.32", "Ga 2.17 4.03 1.23", "Ga -1.85 -2.89 -0.98", "Ga 4.33 0.54 1.14"]}, {"charge": -2, "method": "HSE06", "net_spin_μB": 0, "structure": "One Bi lies 0.47 Å sideways from a site of Ga, with 2 Ga at 2.72 and 2.79 Å and 2 Te at 2.90 and 3.36 Å. From it, that site's other neighbours are 1 Te at 3.60 Å. Of the host's atoms, these have drawn apart: Ga–Te from 2.67 to 3.43 Å. The sheet bends by 0.2 Å across the cell.", "Bader_charges_e": ["Bi +0.21"], "one_electron_levels_in_the_gap_eV": {"HSE06": ["0.05 (×2): filled, 62% on Te, 36% on Ga", "0.30: filled, 78% on Te, 18% on Ga", "0.78: filled, 69% on Te, 23% on Ga, 8% on Bi", "1.00: filled, 52% on Te, 27% on Ga, 21% on Bi"], "r²SCAN+rVV10 with spin–orbit coupling": ["0.01 (×2): filled", "0.31 (×2): filled", "0.64 (×2): filled", "0.92 (×2): filled"]}, "charge_correction_eV": 2.62, "nearest_atoms": ["Bi 0.00 0.00 1.24", "Ga 0.45 0.14 -1.43", "Ga -2.79 0.13 1.29", "Te 0.53 2.54 2.53", "Te 2.86 -1.33 2.98", "Te -2.18 -1.59 3.25", "Ga -1.67 -3.47 1.52", "Ga -1.53 3.60 1.23", "Ga 2.55 -3.41 1.46", "Ga 4.48 -0.11 1.37", "Ga 2.55 3.55 1.15"], "next_states_found": [{"higher_by_eV": {"HSE06": 0.45}, "net_spin_μB": 2, "structure": "One Bi lies 0.18 Å inwards and 0.41 Å sideways from a site of Ga, with 1 Ga at 2.67 Å and 3 Te at 3.30 (×2) and 3.35 Å."}]}], "run_times": ["r²SCAN+rVV10 single point in our DFT code (36 atoms): 15 s on 4 vCPUs (AMD EPYC).", "r²SCAN+rVV10 rough relaxations of the search, up to eight in turn, in our DFT code, 18 runs (36 atoms): 72 to 1,111 s each on 4 vCPUs (AMD EPYC 9755).", "relaxations with a learned potential, and not DFT (36 atoms): 2 s on one shared H100.", "r²SCAN+rVV10 single point in our DFT code, 7 runs (144 atoms): 76 to 319 s each on 16 vCPUs (AMD EPYC, AMD EPYC 9755, Intel Xeon 6975P-C).", "r²SCAN+rVV10 relaxation in our DFT code, 8 runs (144 atoms): 301 to 847 s each on 16 vCPUs (AMD EPYC 9755, Intel Xeon 6975P-C, Intel Xeon Platinum 8488C).", "HSE06 single point in our DFT code (144 atoms): 19 s on one H200.", "HSE06 relaxation in our DFT code, 19 runs (144 atoms): 15 to 55 s each on one H100.", "r²SCAN+rVV10 relaxation in our DFT code, in which at least one calculation stopped for want of memory, 2 runs (144 atoms): 693 to 952 s each on 16 vCPUs (AMD EPYC 9755).", "r²SCAN+rVV10 relaxation in our DFT code, 2 runs (144 atoms): 23 to 26 s each on one H100.", "HSE06 search for a lower electronic state in our DFT code, 5 runs (144 atoms): 46 to 65 s each on one H100.", "r²SCAN+rVV10 search for a lower electronic state in our DFT code, 5 runs (144 atoms): 569 to 964 s each on 16 vCPUs (AMD EPYC 9755).", "screened hybrid single point in our DFT code (144 atoms): 62 s on one H200.", "screened hybrid single point with a search for a lower electronic state in our DFT code, 5 runs (144 atoms): 74 to 182 s each on one H100.", "rev-vdW-DF2 single point in our DFT code (144 atoms): 58 s on 16 vCPUs (AMD EPYC).", "rev-vdW-DF2 relaxation with a search for a lower electronic state in our DFT code, 5 runs (144 atoms): 166 to 626 s each on 16 vCPUs (AMD EPYC 9755, Intel Xeon 6975P-C).", "r²SCAN+rVV10 spin–orbit single point in our DFT code (144 atoms): 23 s on one H200.", "r²SCAN+rVV10 spin–orbit single point with a search for a lower electronic state in our DFT code, 5 runs (144 atoms): 18 to 56 s each on one H100."]}